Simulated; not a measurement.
{"formula": "AuAlS2", "space_group": "P6_3/mmc", "property": "spin–orbit splittings at the band edges", "method": {"name": "r²SCAN with spin–orbit coupling", "program": "dft", "known_error": "In our tests on 11 semiconductors with no atom heavier than tellurium, r²SCAN's split-off energies were typically 5% under the measured ones (in Carrier and Wei, arXiv:cond-mat/0403409), while its gaps are usually too narrow, and its spin splittings have had only one test against measurement (Sakano et al., arXiv:1205.3005)."}, "notes": ["The bands, and so the gap, were made self-consistent with spin–orbit coupling, with no atom moved.", "The crystal has an inversion, which with time reversal keeps every level twofold, so no band's spins are split.", "Coordinates of k are in the reciprocal axes of the conventional cell.", "The remaining notes are on the crystal's structure and ground state.", "The gap in r²SCAN is typically 20 to 30% too narrow, by our tests."], "values": {"r²SCAN_gap_without_the_coupling_eV": 1.97, "r²SCAN_gap_with_the_coupling_eV": 1.89, "valence_top_at": "near k = (0.15, 0, 0)", "conduction_bottom_at": "M", "valence_spin_splitting_meV": 0, "valence_spin_splitting_coefficient_α_eV_Å": 0, "conduction_spin_splitting_meV": 0, "conduction_spin_splitting_coefficient_α_eV_Å": 0}, "structure": {"cell": {"a": 3.541, "c": 14.285}, "sites": [["Au", "2c", "1/3", "2/3", 0.25], ["Al", "2a", 0, 0, 0], ["S", "4f", "1/3", "2/3", 0.089]], "relaxed_in": "r²SCAN", "starting_structure": "a calculated one, made by putting other elements into a structure from the Materials Project or the Crystallography Open Database and relaxing it with the learned potential PET-OMat"}, "ground_state": {"method": "r²SCAN", "program": "dft", "energy_above_hull_meV_per_atom": 0, "magnetic_order": "none"}, "notes_on_the_results": {"notes": ["Without the coupling, neither edge is a threefold level that lies clear of the other bands, so no split-off energy is given."]}, "run_times": {"this_property": ["r²SCAN+SOC single point with band energies (8 atoms, 98 k-points, with a search for the band edges over many further k-points): 7 s on 16 vCPUs (AMD EPYC)."]}}